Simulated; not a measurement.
{"formula": "C12H18N2S4", "space_group": "P2_1/c", "property": "refractive index and optical absorption", "method": {"name": "r²SCAN+rVV10 by independent particles, moved to HSE06's gap, without excitons, local fields, phonons or spin–orbit coupling", "program": "dft", "known_error": "In our tests on three crystals of molecules or rare-gas atoms the refractive index was 6 to 9% too high, partly because their relaxed cells are denser than the measured ones."}, "notes": ["Local fields, which are strong in a molecule or a molecular ion, would lower the index most along its bonds, and can halve the birefringence.", "The onsets rest on HSE06's gap, which is too narrow in such crystals, and leave out excitons, which lower a real edge and so take back much of that error, or reverse it. In our two tests, that gap lay 0.3 and 0.4 eV above the measured edge of absorption.", "Coordinates of k are in the reciprocal axes of the conventional cell.", "The remaining notes are on the crystal's structure and ground state.", "In a crystal of molecules, the gap in r²SCAN+rVV10 was typically 35 to 45% narrower than by G₀W₀ in our tests."], "values": {"refractive_index_at_long_wavelengths": 1.82, "electronic_permittivity": 3.32, "refractive_index_at_589_nm": 1.86, "refractive_index_at_589_nm_by_polarisation": {"at 46° from a": 1.68, "along b": 1.91, "at 16° from c": 1.98}, "birefringence_at_long_wavelengths": 0.273, "birefringence_at_589_nm": 0.305, "abbe_number": 29, "onset_of_direct_absorption_at_1_per_μm_eV": 4.93, "onset_above_band_gap_eV": 0.05, "onset_of_direct_absorption_at_10_per_μm_eV": 5.2, "direct_absorption_at_589_nm_per_μm": 0, "efficiency_of_an_ideal_solar_cell_0.5_μm_thick_by_direct_absorption_percent": 0.0}, "structure": {"cell": {"a": 8.094, "b": 10.299, "c": 9.706, "beta": 119.19}, "sites": [["C", "4e", 0.051, 0.017, 0.4659], ["C", "4e", 0.2416, 0.5367, 0.0128], ["C", "4e", 0.2603, 0.0267, 0.9586], ["C", "4e", 0.2576, 0.5226, 0.7336], ["C", "4e", 0.2166, 0.1923, 0.1293], ["C", "4e", 0.3199, 0.158, 0.0388], ["H", "4e", -0.0025, 0.0884, 0.3713], ["H", "4e", 0.1085, 0.0222, 0.8775], ["H", "4e", 0.0674, 0.2132, 0.0466], ["H", "4e", 0.2921, 0.5996, 0.1161], ["H", "4e", 0.3338, 0.0028, 0.8928], ["H", "4e", 0.2887, 0.2329, 0.9493], ["H", "4e", 0.3458, 0.0398, 0.5364], ["H", "4e", 0.2751, 0.2182, 0.6964], ["H", "4e", 0.4729, 0.1595, 0.1177], ["N", "4e", 0.2176, 0.0953, 0.2387], ["S", "4e", 0.2483, 0.6402, 0.8621], ["S", "4e", 0.3228, 0.6017, 0.6047]], "relaxed_in": "r²SCAN+rVV10", "starting_structure": "a measured one from the Crystallography Open Database"}, "ground_state": {"method": "r²SCAN+rVV10", "program": "dft", "energy_above_hull_meV_per_atom": 178, "magnetic_order": "none"}, "notes_on_the_results": {"notes": ["Every transition is moved up by 0.95 eV, which makes the least direct gap 4.93 eV, as in HSE06. The band gap in HSE06 is 4.88 eV, and without phonons nothing is absorbed between the two.", "The transition across r²SCAN+rVV10's least direct gap, at a point near k = (0.37, 0, 0.23), is weak: its Kane energy 2|p|²/m is 0.20 eV, as a mean over polarisations. The first transition at that point whose mean Kane energy is 1 eV or more lies 0.67 eV higher.", "Some polarisation reaches 1 per μm at 4.93 eV, and at 5.20 eV all of them do, a spread of 0.27 eV. The first polarisation lies at 18° from a and the last at 59° from a, 77° apart.", "Up to 12 eV, the mean ε₂, smoothed by 0.1 eV, has peaks of 4.4 at 5.9 eV and 3.7 at 10.5 eV.", "The remaining notes are on the crystal's structure and ground state.", "Its volume ends 8% smaller than in the measured structure from which it began. The calculation leaves out thermal and zero-point expansion.", "Another structure of this formula, in space group P2_1/c too, made of separate C₆H₉NS₂ molecules, lies 65 meV per atom below the crystal."]}, "run_times": {"this_property": ["HSE06 single point with band energies (72 atoms, 8 k-points, bands at 6 k-points): 20 s on 32 vCPUs (AMD EPYC).", "r²SCAN+rVV10 single point with independent-particle optics (72 atoms, 24 k-points, 272 bands, k·p interpolation between the k-points): 49 s on 16 vCPUs (Intel Xeon).", "r²SCAN+rVV10 single point with independent-particle optics (72 atoms, 24 k-points, 1 k-point for the optics, 108 empty bands): 24 s on 16 vCPUs (AMD EPYC).", "Together these used 30 vCPU-minutes."]}}